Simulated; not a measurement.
{"formula": "Rb2Sn2(NH3)", "space_group": "P2_1/c", "property": "refractive index and optical absorption", "method": {"name": "r²SCAN+rVV10 by independent particles, moved to HSE06's gap, without excitons, local fields, phonons or spin–orbit coupling", "program": "dft", "known_error": "In our tests on 54 crystals with direct gaps over 1.2 eV, it missed the refractive index measured below the gap by 3% on average, while Abbe numbers were about a quarter too high, and absorption near the edge was often only half the measured."}, "notes": ["The onsets share the error of HSE06's gap. In our tests on 150 semiconductors to which it gave 1 to 4 eV, HSE06 missed the measured gap by 0.3 eV on average, and was up to about 1 eV too narrow in ionic ones.", "Coordinates of k are in the reciprocal axes of the conventional cell.", "The remaining notes are on the crystal's structure and ground state.", "The gap in r²SCAN+rVV10 is typically 20 to 30% too narrow, by our tests."], "caution": "Some of these results are doubtful; see the notes after them.", "values": {"refractive_index_at_long_wavelengths": 2.76, "electronic_permittivity": 7.61, "refractive_index_at_589_nm": 4.17, "refractive_index_at_589_nm_by_polarisation": {"along b": 3.96, "at 31° from c": 4.04, "at 49° from a": 4.55}, "birefringence_at_long_wavelengths": 0.062, "birefringence_at_589_nm": 0.589, "abbe_number": null, "onset_of_direct_absorption_at_1_per_μm_eV": 1.9, "onset_above_band_gap_eV": 0.19, "onset_of_direct_absorption_at_10_per_μm_eV": 2.03, "direct_absorption_at_589_nm_per_μm": 21, "efficiency_of_an_ideal_solar_cell_0.5_μm_thick_by_direct_absorption_percent": 22.9}, "structure": {"cell": {"a": 13.245, "b": 9.344, "c": 13.112, "beta": 107.84}, "sites": [["Rb", "4e", 0.0347, 0.1965, 0.491], ["Rb", "4e", 0.0762, 0.5506, 0.3208], ["Rb", "4e", 0.3678, 0.2194, 0.5805], ["Rb", "4e", 0.4135, 0.7104, 0.5634], ["Sn", "4e", 0.1878, 0.5826, 0.8518], ["Sn", "4e", 0.1894, 0.5185, 0.6324], ["Sn", "4e", 0.217, 0.2139, 0.2899], ["Sn", "4e", 0.3855, -0.0004, 0.3149], ["N", "4e", 0.1733, 0.5649, 0.1345], ["N", "4e", 0.4232, 0.5737, 0.3545], ["H", "4e", 0.1945, 0.5659, 0.0655], ["H", "4e", 0.2004, 0.66, 0.1719], ["H", "4e", 0.2144, 0.0164, 0.6814], ["H", "4e", 0.3712, 0.0097, 0.8466], ["H", "4e", 0.3781, 0.6627, 0.3264], ["H", "4e", 0.4632, 0.5533, 0.3003]], "relaxed_in": "r²SCAN+rVV10", "starting_structure": "a calculated one from the Materials Project"}, "ground_state": {"method": "r²SCAN+rVV10", "program": "dft", "energy_above_hull_meV_per_atom": 0, "magnetic_order": "none"}, "notes_on_the_results": {"notes": ["Every transition is moved up by 0.23 eV, which makes the least direct gap 1.73 eV, as in HSE06. The band gap in HSE06 is 1.71 eV, and without phonons nothing is absorbed between the two.", "The transition across r²SCAN+rVV10's least direct gap, at the zone-boundary point k = (0.5, 0.5, −0.5), is forbidden or nearly so: its Kane energy 2|p|²/m is under 0.01 eV. The first transition at that point whose mean Kane energy is 1 eV or more lies 0.19 eV higher.", "The polarisations' onsets lie close together: their spread, from where one reaches 1 per μm to where all do, is 0.06 eV.", "Up to 9 eV, the mean ε₂, smoothed by 0.1 eV, has a peak of 14 at 2.8 eV.", "Light of 589 nm lies above the direct gap, so the index there is the real part of a complex one, which we haven't tested and which can change fast with the wavelength. The mean index rises by 0.1378 from 656 to 486 nm, for an Abbe number of 22.8, which doesn't count, since the crystal absorbs at or near those wavelengths.", "Sunlight (AM1.5G) offers 22.2 mA/cm² above the band gap of 1.71 eV, of which a film 500 nm thick on a mirror, with no reflection at its front, absorbs 17.7. With only the radiative loss of a perfect absorber with that gap, a film's efficiency would be 22.9%."]}, "run_times": {"this_property": ["HSE06 single point with band energies (64 atoms, 4 k-points, bands at 4 k-points): 55 s on 32 vCPUs (AMD EPYC).", "r²SCAN+rVV10 single point with independent-particle optics (64 atoms, 18 k-points, 497 bands, k·p interpolation between the k-points): 1.8 min on 16 vCPUs (AMD EPYC).", "r²SCAN+rVV10 single point with independent-particle optics (64 atoms, 18 k-points, 1 k-point for the optics, 93 empty bands): 60 s on 16 vCPUs (AMD EPYC).", "Together these used 74 vCPU-minutes."]}}